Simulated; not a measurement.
{"series": "Ru through openings in monolayer 1T-HfS₂", "what_changes": "the opening", "about": "These values are gathered from the members' own records, and the series may have further members that aren't given here. A pair of members is compared in the methods that have both. The methods disagree on it if two put it in opposite orders, each by more than any stated margin, and it's otherwise too close to tell if one is within that margin. Signs are counted likewise. A percentage is null where the mean size is within the margin. Agreement between methods doesn't show that they're right.", "quantities": [{"quantity": "the barrier for one neutral atom to pass through, from where it lands on the upper face (0 where it falls into the opening; a low one can hide a deep trap, as it leaves out the energy to get away), in eV", "methods_and_checks": ["Plane-wave PAW DFT in our DFT code, on a neutral, free-standing sheet. r²SCAN+rVV10 (in TaS₂ and NbS₂, rev-vdW-DF2) relaxed the minima and paths, which the learned potential PET-MAD-S 1.6 proposed, and the other functionals are single points at its structures. The barriers are unchecked, as we found no measured one for a metal's passage through a known opening. Against related measurements, mostly on supported sheets or bulk crystals, r²SCAN+rVV10 missed two of our marks. Taking a top under the free atom's energy plus 0.3 eV as passable, it gave 4 of 5 reported outcomes (3 of them inferred with DFT's help), but not the only one that was blocked, Au at bilayer silica. For K on graphene it gave a binding 46% (0.46 eV) stronger, and a height just over 7% lower, than those on graphite, against marks of 25% and 7%. It met our marks on 6 bond lengths in graphene's holes (1.2% off on average; 4 are EXAFS fits of N-doped carbon powders) and on adatoms' sites and magnetism (5 of 6 right, but not Co's site). The search can miss a lower path or minimum. A second one, with other random starts and twice the effort, moved 5 of 58 random cases' barriers by over 0.1 eV: one down by 0.4 eV (53%), and four up by 8 to 14%. Another learned potential led DFT to a barrier over 0.1 eV lower in 2 of 27 (by 4 to 5%), and to such a deeper minimum in 1 of 28 (by 7% of its binding). Cells about twice as large moved 10 barriers by 0.05 eV on average (1.5% of their mean, but 45% of the smallest), and their binding energies by up to 7%, though the cases that depend most on the k-mesh weren't among them. In 4 cases VASP, on the same structures, differed by up to 0.02 eV in the barrier (at most 8%) and up to 0.13 eV in the binding energy (29% of that one)."], "members": [{"member": "no defect", "note": "In r²SCAN+rVV10 the cell's moment is 2 μB at the upper landing and 0 at the top, so the barrier assumes that the spin changes freely on the way.", "r²SCAN+rVV10": 2.62, "HSE06+rVV10": 2.81, "rev-vdW-DF2": 2.14, "RPBE": 2.28}, {"member": "one S vacancy in the upper face", "note": "In r²SCAN+rVV10 the cell's moment is 2 μB at the upper landing and 0 at the top, so the barrier assumes that the spin changes freely on the way. The finer k-mesh moved r²SCAN+rVV10's binding energy from 5.20 to 5.50 eV, so it probably depends on the cell's size too.", "r²SCAN+rVV10": 1.57, "HSE06+rVV10": 1.7, "rev-vdW-DF2": 1.25, "RPBE": 1.6}, {"member": "two S vacancies, one in each face and as close as they can be", "note": "In r²SCAN+rVV10 the opening holds the atom 2.0 eV more tightly than the perfect sheet does, so getting away costs more than passing.", "r²SCAN+rVV10": 1.66, "HSE06+rVV10": 1.74, "rev-vdW-DF2": 1.34, "RPBE": 1.48}], "agreement": {"margin": 0.1, "all methods": {"on_each_member's_sign": {"agree": 3, "disagree": 0}, "on_each_pair's_order": {"agree": 2, "disagree": 0, "too_close_to_tell": 1}}, "HSE06+rVV10 against r²SCAN+rVV10": {"on_each_member's_sign": {"agree": 3, "disagree": 0}, "on_each_pair's_order": {"agree": 2, "disagree": 0, "too_close_to_tell": 1}, "mean_difference": 0.133, "mean_absolute_difference_as_percent_of_the_mean_size": 6.8, "mean_absolute_difference_in_changes_between_members_as_percent_of_their_mean_size": 10.5}, "rev-vdW-DF2 against r²SCAN+rVV10": {"on_each_member's_sign": {"agree": 3, "disagree": 0}, "on_each_pair's_order": {"agree": 2, "disagree": 0, "too_close_to_tell": 1}, "mean_difference": -0.373, "mean_absolute_difference_as_percent_of_the_mean_size": 19.1, "mean_absolute_difference_in_changes_between_members_as_percent_of_their_mean_size": 15.2}, "RPBE against r²SCAN+rVV10": {"on_each_member's_sign": {"agree": 3, "disagree": 0}, "on_each_pair's_order": {"agree": 2, "disagree": 0, "too_close_to_tell": 1}, "mean_difference": -0.163, "mean_absolute_difference_as_percent_of_the_mean_size": 9.4, "mean_absolute_difference_in_changes_between_members_as_percent_of_their_mean_size": 35.2}}}, {"quantity": "the atom's binding energy in the deepest minimum that was found at the opening with the sheet's atoms in their places, from the free atom (positive where it binds), in eV", "methods_and_checks": ["Plane-wave PAW DFT in our DFT code, on a neutral, free-standing sheet. r²SCAN+rVV10 (in TaS₂ and NbS₂, rev-vdW-DF2) relaxed the minima and paths, which the learned potential PET-MAD-S 1.6 proposed, and the other functionals are single points at its structures. The barriers are unchecked, as we found no measured one for a metal's passage through a known opening. Against related measurements, mostly on supported sheets or bulk crystals, r²SCAN+rVV10 missed two of our marks. Taking a top under the free atom's energy plus 0.3 eV as passable, it gave 4 of 5 reported outcomes (3 of them inferred with DFT's help), but not the only one that was blocked, Au at bilayer silica. For K on graphene it gave a binding 46% (0.46 eV) stronger, and a height just over 7% lower, than those on graphite, against marks of 25% and 7%. It met our marks on 6 bond lengths in graphene's holes (1.2% off on average; 4 are EXAFS fits of N-doped carbon powders) and on adatoms' sites and magnetism (5 of 6 right, but not Co's site). The search can miss a lower path or minimum. A second one, with other random starts and twice the effort, moved 5 of 58 random cases' barriers by over 0.1 eV: one down by 0.4 eV (53%), and four up by 8 to 14%. Another learned potential led DFT to a barrier over 0.1 eV lower in 2 of 27 (by 4 to 5%), and to such a deeper minimum in 1 of 28 (by 7% of its binding). Cells about twice as large moved 10 barriers by 0.05 eV on average (1.5% of their mean, but 45% of the smallest), and their binding energies by up to 7%, though the cases that depend most on the k-mesh weren't among them. In 4 cases VASP, on the same structures, differed by up to 0.02 eV in the barrier (at most 8%) and up to 0.13 eV in the binding energy (29% of that one)."], "members": [{"member": "no defect", "r²SCAN+rVV10": 4.53, "HSE06+rVV10": 4.27, "rev-vdW-DF2": 4.96, "RPBE": 3.97}, {"member": "one S vacancy in the upper face", "note": "The finer k-mesh moved r²SCAN+rVV10's binding energy from 5.20 to 5.50 eV, so it probably depends on the cell's size too.", "r²SCAN+rVV10": 5.5, "HSE06+rVV10": 5.29, "rev-vdW-DF2": 5.85, "RPBE": 4.75}, {"member": "two S vacancies, one in each face and as close as they can be", "r²SCAN+rVV10": 6.56, "HSE06+rVV10": 6.21, "rev-vdW-DF2": 6.84, "RPBE": 5.72}], "agreement": {"margin": 0.1, "all methods": {"on_each_member's_sign": {"agree": 3, "disagree": 0}, "on_each_pair's_order": {"agree": 3, "disagree": 0}}, "HSE06+rVV10 against r²SCAN+rVV10": {"on_each_member's_sign": {"agree": 3, "disagree": 0}, "on_each_pair's_order": {"agree": 3, "disagree": 0}, "mean_difference": -0.273, "mean_absolute_difference_as_percent_of_the_mean_size": 4.9, "mean_absolute_difference_in_changes_between_members_as_percent_of_their_mean_size": 6.9}, "rev-vdW-DF2 against r²SCAN+rVV10": {"on_each_member's_sign": {"agree": 3, "disagree": 0}, "on_each_pair's_order": {"agree": 3, "disagree": 0}, "mean_difference": 0.353, "mean_absolute_difference_as_percent_of_the_mean_size": 6.4, "mean_absolute_difference_in_changes_between_members_as_percent_of_their_mean_size": 7.4}, "RPBE against r²SCAN+rVV10": {"on_each_member's_sign": {"agree": 3, "disagree": 0}, "on_each_pair's_order": {"agree": 3, "disagree": 0}, "mean_difference": -0.717, "mean_absolute_difference_as_percent_of_the_mean_size": 13.0, "mean_absolute_difference_in_changes_between_members_as_percent_of_their_mean_size": 13.8}}}]}